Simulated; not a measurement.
{"formula": "NiS2", "space_group": "Pa-3", "property": "a calculation that gave no result", "of": {"calculation": "a search for hops corrected by DFT", "settings": {"ion": "S", "by": "interstitial", "charge": 0, "directions": 1}}, "method": {"name": "a search for hops corrected by DFT, for the crystal as relaxed in r²SCAN", "program": "UPET 0.3.1, and the DFT code"}, "notes": ["The remaining notes are on the crystal's structure and ground state.", "r²SCAN's large moments can open a gap in a chalcogenide or pnictide of Fe, Co or Ni that is really a metal, as FeSe is, though a real gap may also be over twice as wide.", "r²SCAN can choose the wrong magnetic order, or give one to a crystal that really has none."], "structure": {"cell": {"a": 5.695}, "sites": [["Ni", "4a", 0, 0, 0], ["S", "8c", 0.3953, 0.3953, 0.3953]], "relaxed_in": "r²SCAN", "starting_structure": "a measured one from the Crystallography Open Database"}, "ground_state": {"method": "r²SCAN", "program": "dft", "energy_above_hull_meV_per_atom": 0, "magnetic_order": "antiferromagnetic"}, "notes_on_the_results": {"notes": ["No barrier is given for interstitial S in a neutral cell, since one candidate hop's saddle wasn't reached or wasn't sought, and the learned potential's rough energy halfway along it, 0.20 eV in this supercell, leaves open that this hop gives a lower path, once 0.27 eV is allowed for that energy's error. The search ran in the learned potential PET-OMat, in a supercell of 96 atoms that repeats every 11.4 Å, with the crystal's lattice held. The supercell is neutral, but its interstitial may pass charge to the crystal's bands, and a real one may be charged. As the potential relaxes it in this supercell, without DFT, the interstitial can rest in several forms. Form A is a pair of S atoms 1.96 Å apart that share one S site. Form B, which is 0.11 eV higher, is a pair of S atoms 1.97 Å apart that share one S site. Form C, which is 0.11 eV higher, is at (0.20, 0.30, 0.48), with 1 Ni at 2.12 Å and 1 S at 1.98 Å. In r²SCAN, form A is the lowest, and form C is 0.18 eV higher and form B is 0.26 eV higher. Energies are counted from the interstitial's lowest form, and the potential's values, in the same supercell, are in brackets. Those values, all of the potential's other figures below and the lengths of the hops come from structures that the potential relaxed and DFT didn't. The interstitial's hops calculated in r²SCAN are one from form A to form B, in which 3 atoms move together, by 1.28, 1.15 and 1.00 Å, with its saddle at 0.41 eV (0.36); one from form C to form B, in which 2 atoms move together, by 1.97 and 0.85 Å, at 0.83 eV (0.42); one from form A to form C, in which 2 atoms move together, by 1.37 and 1.03 Å, at 0.85 eV (0.41). The potential's own energies, on structures that it relaxed and DFT didn't, give 0.42 eV in this supercell. Taken as they stand, DFT's give a path in all three directions at 0.83 eV. That figure is at best an upper limit, and doesn't count as a value. The path also needs 2 other kinds of hop, with lower saddles, which only the potential calculated. For such a defect a potential can be much farther from DFT than for a simple ion in a salt. In the supercell the potential has 0.42 eV for the saddle that limits its own easiest path, and on the same structures, with no atom moved, a second potential, MACE-MPA-0, has 0.19 eV."]}, "run_times": {"this_calculation": ["The learned potential PET-OMat, relaxations and nudged elastic bands for an interstitial's hops, then single points of the smaller cell in MACE-MPA-0 (97 atoms, at least 18 paths, minima and saddles relaxed again with 193 atoms): 94 min on 16 vCPUs (AMD EPYC).", "The learned potential PET-OMat, finite-difference Hessian to precondition DFT's steps, 6 runs (97 atoms): 92 s to 2.1 min each on 4 vCPUs (AMD EPYC), summing to 12 min.", "r²SCAN single point, 35 runs (97 atoms, 4 k-points, spin-polarised): 37 to 95 s each on 16 vCPUs (AMD EPYC), summing to 31 min.", "Together these used 34 vCPU-hours."]}}